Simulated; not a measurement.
{"formula": "SrCoIO6", "space_group": "P312", "property": "electric field gradients and quadrupole couplings", "method": {"name": "r²SCAN", "program": "dft", "known_error": "In our tests on 74 crystals, 83 quadrupole couplings of various elements lay typically 10% from the measured ones, and within 25% four times in five, though small ones can be far off."}, "notes": ["The gradients are for atoms at rest. Vzz is the tensor's principal value of largest size. A coupling is the size of eQVzz/h, for the isotope's tabulated quadrupole moment Q (Stone, IAEA, INDC(NDS)-0833, 2021).", "Spin–orbit coupling is left out, which can move the gradients at and beside I. In our tests it moved some heavy elements' by next to nothing, and Bi's in Bi₂Se₃ by over half.", "The remaining notes are on the crystal's structure and ground state.", "The gap in r²SCAN is typically 20 to 30% too narrow, by our tests."], "caution": "Some of these results are doubtful; see the notes after them.", "values": {"sites": {"Sr": {"Vzz_1e21_V_per_m2": -7.94, "asymmetry": 0.0, "isotope": "87Sr", "quadrupole_coupling_size_MHz": 58.5, "highest_NQR_line_MHz": 9.76}, "Co": {"Vzz_1e21_V_per_m2": 0.89, "asymmetry": 0.0, "isotope": "59Co", "quadrupole_coupling_size_MHz": 9.03, "highest_NQR_line_MHz": 1.94}, "I": {"Vzz_1e21_V_per_m2": 4.45, "asymmetry": 0.0, "Vzz_axis": "along c", "isotope": "127I", "quadrupole_coupling_size_MHz": 73.9, "highest_NQR_line_MHz": 22.2}, "O": {"Vzz_1e21_V_per_m2": 12.6, "asymmetry": 0.83, "isotope": "17O", "quadrupole_coupling_size_MHz": 7.8, "highest_NQR_line_MHz": 2.12}}}, "structure": {"cell": {"a": 5.014, "c": 5.453}, "sites": [["Sr", "1a", 0, 0, 0], ["Co", "1d", "1/3", "2/3", 0.5], ["I", "1f", "2/3", "1/3", 0.5], ["O", "6l", 0.376, 0.0017, 0.6944]], "relaxed_in": "r²SCAN", "starting_structure": "a calculated one, made by putting other elements into a structure from the Materials Project or the Crystallography Open Database and relaxing it with the learned potential PET-OMat"}, "ground_state": {"method": "r²SCAN", "program": "dft", "energy_above_hull_meV_per_atom": 0, "magnetic_order": "none"}, "notes_on_the_results": {"notes": ["By Löwdin's projections, I's p orbital along the axis of Vzz holds 0.82 electrons, and the two across it 0.83 each on average. These counts move charge from anions to cations, so they compare only between sites with like neighbours, and to about 0.03 electron. In our tests an imbalance of under 0.2 electron followed the gradient poorly.", "Where the asymmetry is near 1, Vzz's sign and axis say little."]}, "run_times": {"this_property": ["r²SCAN single point with electric field gradients (9 atoms, 448 k-points): 29 s on 4 vCPUs (Intel Xeon).", "r²SCAN single point (9 atoms, 448 k-points): 47 s on 4 vCPUs (Intel Xeon).", "Together these used 5.1 vCPU-minutes."]}}